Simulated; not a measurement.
{"formula": "CrSb2S4Br", "space_group": "C2/m", "property": "band gap", "method": {"name": "HSE06, without phonons or spin–orbit coupling, but for the values that name the coupling", "program": "dft", "known_error": "In our tests on 44 magnetic insulators of 3d metals, HSE06 missed the measured gap, mostly an edge of absorption, by 0.7 eV on average, and was usually too wide."}, "notes": ["Whether the gap is direct is judged in the zone of the magnetic cell, which is twice as large as the crystal's primitive cell and folds its bands.", "That is with the moments along c, and is only an estimate, since a magnet's band edges may be other states in the two methods.", "The remaining notes are on the crystal's structure and ground state.", "r²SCAN+rVV10 can choose the wrong magnetic order, or give one to a crystal that really has none."], "values": {"band_gap_eV": 1.66, "gap_type": "direct", "least_direct_gap_eV": 1.66, "band_gap_with_spin_orbit_eV": 1.64}, "structure": {"cell": {"a": 11.956, "b": 3.682, "c": 9.335, "beta": 117.24}, "sites": [["Cr", "2a", 0, 0, 0], ["Sb", "4i", 0.2103, 0, 0.7592], ["S", "4i", 0.1587, 0, 0.2813], ["S", "4i", 0.3885, 0, 0.0502], ["Br", "2d", 0, 0.5, 0.5]], "relaxed_in": "r²SCAN+rVV10", "starting_structure": "a calculated one, made by putting other elements into a structure from the Materials Project or the Crystallography Open Database and relaxing it with the learned potential PET-OMat"}, "ground_state": {"method": "r²SCAN+rVV10", "program": "dft", "energy_above_hull_meV_per_atom": 30, "band_gap_eV": 1.16, "band_gap_with_spin_orbit_eV": 1.14, "magnetic_order": "antiferromagnetic"}, "notes_on_the_results": {"notes": ["The gap with spin–orbit coupling is HSE06's, less the 0.02 eV that the coupling takes from the gap in r²SCAN+rVV10 on this structure."]}, "run_times": {"this_property": ["HSE06 single point with band energies (16 atoms, 24 k-points, bands at 4 k-points, spin-polarised): 51 s on 16 vCPUs (Intel Xeon).", "PBEsol+U single point (16 atoms, 10 k-points, spin-polarised): 11 s on 4 vCPUs (Intel Xeon).", "HSE06 single point (16 atoms, 24 k-points, spin-polarised): 41 s on 16 vCPUs (Intel Xeon).", "Together these used 25 vCPU-minutes."]}}